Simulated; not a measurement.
{"formula": "Zn5In2Te8", "space_group": "I-4m2", "property": "electronic permittivity and Born charges", "method": {"name": "HSE06 perturbation theory, with the ions held, on the structure from r²SCAN+rVV10", "program": "dft", "known_error": "In our tests of HSE06 on 19 crystals without moments, the electronic permittivity was typically 2% from the measured one, and at worst 35% too low."}, "notes": ["The structure's stability wasn't tested in HSE06.", "The values leave out spin–orbit coupling.", "The remaining notes are on the crystal's structure and ground state.", "Without spin–orbit coupling, a narrow gap in r²SCAN+rVV10 of a compound of Sb, Te, Hg or Tl can be too wide as well as too narrow.", "With spin–orbit coupling a gap in r²SCAN+rVV10 is usually too narrow, so it needn't be nearer the real one than the gap without."], "caution": "Some of these results are doubtful; see the notes after them.", "values": {"electronic_permittivity": null, "refractive_index": null, "principal_refractive_indices": null, "birefringence": null, "reflectance_below_the_gap": null, "electronic_polarisability_Å3_per_formula_unit": null, "electronic_permittivity_tensor": null, "born_charges_e": null}, "structure": {"cell": {"a": 8.651, "c": 12.271}, "sites": [["Zn", "2a", 0, 0, 0], ["Zn", "8h", 0.2364, 0.7364, 0.25], ["In", "4f", 0, 0.5, 0.0122], ["Te", "8i", 0.2212, 0, 0.6216], ["Te", "8i", 0.243, 0, 0.1309]], "relaxed_in": "r²SCAN+rVV10", "starting_structure": "a calculated one, made by putting other elements into a structure from the Materials Project or the Crystallography Open Database and relaxing it with the learned potential PET-OMat"}, "ground_state": {"method": "r²SCAN+rVV10", "program": "dft", "energy_above_hull_meV_per_atom": 10, "magnetic_order": "none"}, "notes_on_the_results": {"notes": ["Those differ slightly, which adds to the error of any difference between the runs, and can by itself fail a check.", "The numbers that follow are only as calculated, and are too unsure to count as results. The response to a field didn't converge with the k-points of our usual mesh, and no finer one was run.", "Electronic permittivity ε∞, with the ions held: 7.45 in the plane of a and b and 7.40 along c, with a mean of 7.43. Well below the gap and above the vibrations, the mean gives a refractive index of 2.726, and the birefringence is 0.009, with the lower index for a field along c.", "Born charges in e, as means over directions: Zn1 +1.94, Zn2 +2.04 (principal values +1.76, +2.14 and +2.22), In +2.75 (principal values +2.43, +2.88 and +2.94), Te1 −1.74 (principal values −2.28, −2.02 and −0.91), Te2 −2.16 (principal values −2.37, −2.14 and −1.98).", "Where the gap without exact exchange is narrow or closed, as it is here, HSE06's electronic permittivity can be far off."]}, "run_times": {"this_property": ["HSE06 single point (15 atoms, 16 k-points): 30 s on 16 vCPUs (AMD EPYC).", "HSE06 DFPT permittivity and Born charges with their ground state (15 atoms, 16 k-points): 12 min on 32 vCPUs (AMD EPYC).", "r²SCAN DFPT permittivity and Born charges with their ground state (15 atoms, 16 k-points): 48 s on 16 vCPUs (AMD EPYC).", "r²SCAN DFPT permittivity and Born charges with their ground state (15 atoms, 75 k-points, further k-points of its own for the field's response): 91 s on 16 vCPUs (AMD EPYC).", "Together these used 7.2 vCPU-hours."]}}